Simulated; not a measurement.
{"formula": "ZnSnO3", "space_group": "R-3", "property": "point defect", "of": {"defect": "Li on Zn's site"}, "method": {"name": "r²SCAN supercell at one k-point, searched from several starting structures in PBEsol, corrected for its size, and set against HSE06's band edges", "program": "VASP 6.6.1, with our DFT code for the band edges and the permittivity, and pydefect 0.10.1 for the correction", "known_error": "Twenty-four acceptors' levels were 0.26 eV from measured ones on average, and mostly too deep, and localised holes were up to 0.8 eV too deep; formation energies were 0.5 eV off for Schottky and Frenkel pairs, nearly all in halides, and a like calculation of neutral oxygen vacancies was 0.8 eV off."}, "notes": ["Charges from +1 to −1 were calculated, in a supercell of 80 atoms whose images lie 10.6 Å apart. There, at one mean-value k-point, away from Γ, VASP relaxed ten defect structures with PBEsol, and then, with r²SCAN, the best at each charge that the defect held. A relaxation stops, often at its first step in the second functional, once it is predicted to gain under 4 meV more in the first or 8 meV in the second, and that gain is counted. One that runs out of steps may have up to 50 meV left. The size correction (after Kumagai and Oba) uses a static permittivity of 11.8 to 17.7 by axis.", "The remaining notes are on the crystal's structure and ground state.", "A real form can lie above another if it is made at high pressure or temperature. DFT can also misrank two forms, as r²SCAN puts rutile above anatase, and hcp Co above bcc.", "The gap of an oxide of Zn, Cd, In or tetravalent Sn in r²SCAN is often half the real one."], "caution": "Some of these results are doubtful; see the notes after them.", "structure": {"cell": {"a": 5.3, "c": 14.058}, "sites": [["Zn", "6c", 0, 0, 0.1351], ["Sn", "6c", 0, 0, 0.3503], ["O", "18f", 0.0074, 0.3061, 0.2519]], "relaxed_in": "r²SCAN", "starting_structure": "a calculated one from the Materials Project"}, "values": {"host_band_gap_eV": 3.35, "stable_charges": [0, -1], "further_charges_may_be_stable": true, "transition_levels": [{"charges": "0/-1", "above_valence_band_eV": 0.82, "below_conduction_band_eV": 2.53, "kind": "hole localised at the defect"}], "formation_energy_with_fermi_level_at_valence_band_top_eV": {"+1": 2.54, "0": 2.07, "-1": 2.89}, "formation_energy_with_fermi_level_in_mid_gap_eV": 1.22, "growth_for_these_energies": {"favours_the_defect": "most", "chemical_potentials_from_elements_at_0_K_eV": {"Li": -2.93, "Zn": -2.17}, "in_equilibrium_with": ["the phases into which the crystal would decompose, in its place", "O₂ gas at 1000 K and 1 bar", "solid SnO₂ from the Materials Project", "solid ZnO from the Materials Project", "solid Li₂ZnSn₃O₈ from the Materials Project"]}, "unpaired_electrons": {"0": 1, "-1": 0}, "capture_of_a_carrier": {"charge_before": 0, "captures": "electron", "zero_phonon_line_eV": 2.53, "relaxation_energy_eV": 1.01, "mean_phonon_energy_meV": 51, "huang_rhys_factor": 19.8, "classical_barrier_to_nonradiative_capture_eV": 0.57, "emission_peak_if_radiative_eV": 1.52, "emission_width_at_300_K_eV": 0.62}}, "ground_state": {"method": "r²SCAN", "program": "our DFT code", "energy_above_hull_meV_per_atom": 55, "magnetic_order": "none"}, "notes_on_the_results": {"notes": ["Aligned by the mean electrostatic potential, HSE06's valence-band top lies 0.91 eV below r²SCAN's, and its conduction-band bottom 0.24 eV above r²SCAN's, whose gap is 2.21 eV with the supercell's settings. These values leave out spin–orbit coupling, which hardly changes the ground state's gap. Unless it is said below, a deep level stays put while those edges move, so its depth changes by that edge's shift.", "At the level (0/−1) the hole is localised on a single O (one with 1 Li, 2 Sn and 1 Zn neighbours). Its energy is taken from the orbital that it empties, in the distorted cell with that orbital filled, since r²SCAN would spread it out, and moves with the valence-band top from r²SCAN to HSE06. It isn't known whether the defect can turn positive, since no starting structure put a second hole into the first one's distortion.", "At a charge of −1, it has 6 O at 2.03 to 2.37 Å, where Zn had 6 O at 2.03 to 2.29 Å. At a charge of 0 the defect has the localised hole. 71% of its orbital is on one O. The O's 2 bonds to Sn, of 2.02 to 2.08 Å, lengthen by between 0.06 and 0.11 Å, its bond to Li, of 2.05 Å, lengthens by 0.10 Å, and its bond to Zn, of 2.22 Å, lengthens by 0.32 Å. The O moves 0.18 Å relative to those neighbours.", "At a charge of +1 it or the atoms near it can rearrange, but the best such structure that was found misses being stable by 0.47 eV where it comes nearest: it has 5 O at 1.93 to 2.12 Å, where Zn had 6 O at 2.03 to 2.29 Å (of which 1 O is now 2.64 Å away), and lies 0.3 Å off the site, and one O atom has moved 1.4 Å off its site, and two O have formed a bond of 1.51 Å.", "These energies put the crystal 55 meV per atom above its competing phases of other formulas, so it is taken as level with them, which narrows the chemical potentials' range or fixes them.", "At a charge of 0 the defect can capture an electron from the conduction-band bottom, which frees 2.53 eV. The atoms then move, by 2.9 amu^½ Å in mass-weighted distance, and give 1.01 eV to phonons, so the emission peaks at 1.52 eV. Of that relaxation, 0.31 eV is the correction for the cell's size, mostly for the ions' polarisation beyond it. The motion and its forces are only those within the cell. By the forces that set off that motion, the phonons' mean energy is 51 meV, and so the Huang–Rhys factor is 20. That makes the band 0.54 eV wide at half its height in the cold, and 0.62 eV at 300 K. The two states' parabolas cross 0.57 eV up, which is the classical barrier to capture without light. Any error in HSE06's gap passes into these energies. Stiff modes rule the phonons' mean energy, so the Huang–Rhys factor is a lower bound. In our tests in GaN, this method's emission peaks were 0.15 to 0.9 eV too low.", "By this method a hole also traps itself in the perfect crystal, by 0.32 eV, so no more than the rest of its depth binds it to the defect.", "O₂ is taken as no richer than at 1000 K and 1 bar, and all else is at 0 K. With the Fermi level less than 0.46 eV below the conduction-band bottom its energy is below zero, so it would form until it had pushed the Fermi level back. No growth is in equilibrium with so unstable a crystal. Its own atoms' chemical potentials are on average 0.06 eV higher than those that are used, and one element's may be many times that, which would shift the formation energies, but not the levels.", "Only the nearest neighbours are listed, so longer bonds may be left out. HSE06 often makes so wide a gap too narrow, by a few tenths of an eV or, in the widest, by over 2 eV, so levels may lie further from one edge or both than is given, and one just inside the true gap may be missed. The edges' error also passes into the formation energies of charged states, and of those with a shallow or localised carrier.", "The remaining notes are on the crystal's structure and ground state.", "Another structure of this formula, one from the Materials Project in space group R3c, lies 23 meV per atom below the crystal."]}, "run_times": {"this_property": ["Our DFT code, r²SCAN single point (10 atoms, 98 k-points): 5 s on 4 vCPUs (AMD EPYC).", "Our DFT code, HSE06 single point with band energies (10 atoms, 98 k-points, bands at 1 k-point): 27 s on 16 vCPUs (AMD EPYC).", "Our DFT code, r²SCAN single point with band energies (10 atoms, 196 k-points, bands at 4 k-points): 8 s on 4 vCPUs (AMD EPYC).", "Our DFT code, r²SCAN DFPT Γ-point phonons, permittivity and Born charges with their ground state (10 atoms, 5×5×5 k-mesh, further k-points of its own for the field's response): 19 s on 16 vCPUs (AMD EPYC).", "pydefect, finite-size charge corrections, 14 runs: 2 to 3 s each on 4 vCPUs, summing to 34 s.", "Its runs, timed or not, include those on the perfect crystal, and any on an element, but not those behind its hull of competing phases."]}}